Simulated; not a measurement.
{"material": "amorphous Ba₀.₆Si₀.₄O₁.₄ on Ge₇Sn", "family": "amorphous insulators on silicon, germanium and other cubic channels", "design": {"channel": "Ge7Sn", "host": "Ba", "guest": "Si", "share": 0.4, "nitrogen": 0}, "what": "one cell of amorphous Ba₀.₆Si₀.₄O₁.₄", "formula": "Ba25O59Si17", "method": "Quenched from the melt with the learned potential PET-MAD, which also gave the vibrations, and relaxed with its cell in r²SCAN (our DFT code). The gap with vibrations is from one snapshot, so its difference from the gap at rest is noisy. A gap is at Γ. It passes over one filled level for every 20 anions, and up to as many empty ones that are spread over fewer than ten atoms. The optical permittivity is from r²SCAN in VASP.", "check_against_measurements": {"summary": "This method failed its check, against internal photoemission from one group on 12 channels and photoemission from seven groups on silicon. Between channels, a change in the insulator's conduction edge over the channel's valence edge was 0.68 eV off (root mean square), where 0.5 was allowed and predicting no change gives 0.70. A change of insulator was 0.69 eV off for electrons, against 0.64, and 0.87 for holes, against 0.92. Without silica, both were about twice as far off as predicting no change. Against internal photoemission, the conduction edges of insulators other than silica lay 0.5 eV too low on silicon, on average, and 0.5 eV too high on germanium. Barriers for holes were 0.7 eV too high on average, and Al₂O₃'s and HfO₂'s on silicon 0.9 to 2.3 eV too high. Nine of the alloy channels weren't compared, SiGe among them. The channel's gap, which the barrier for electrons subtracts, is unchecked, as are the density, the permittivity and the bonds.", "properties": {}}, "caveats": ["By our own rule, a cell is partly crystallised if its cations' strongest Bragg peak is over half a perfect crystal's. Glassy ones have 0.15 to 0.4 of it, and some lie between.", "The hybrid's gaps of these glasses can miss those of real films by about 2 eV either way. Silica's is 9.9 eV against a measured 8.9 (Afanas'ev and Stesmans, 2000)."], "quench_ps": 13.8, "partly_crystallised": false, "density_g_cm3": 4.471, "optical_permittivity_zz": 2.887, "gap_ev": {"r2scan": 4.165, "hse06": 5.102, "dielectric_dependent_pbe0": 6.664, "dielectric_dependent_pbe0_with_vibrations": 6.552}, "cations": {"Ba": {"anions_around": 6.28, "median_bond_angstrom": 2.75}, "Si": {"anions_around": 4.0, "median_bond_angstrom": 1.633}}, "largest_force_left_ev_angstrom": 0.064, "structure_from_learned_potential": {"lattice_angstrom": [[12.187, 0.0, 0.0], [0.0, 12.187, 0.0], [0.0, 0.0, 12.187]], "sites_fractional": [["O", 0.5251, 0.2298, 0.3909], ["Ba", 0.9565, 0.7888, 0.0352], ["Ba", 0.4374, 0.6108, 0.5857], ["Ba", 0.1212, 0.6232, 0.7922], ["O", 0.1356, 0.1974, 0.4629], ["O", 0.8502, 0.6467, 0.9008], ["Si", 0.6724, 0.7778, 0.5225], ["Ba", 0.9166, 0.0996, 0.801], ["Ba", 0.9746, 0.8376, 0.5416], ["Si", 0.2439, 0.8597, 0.0067], ["O", 0.2643, 0.4434, 0.6136], ["O", 0.3486, 0.2361, 0.5992], ["Ba", 0.1219, 0.2702, 0.6718], ["Si", 0.1142, 0.3301, 0.9718], ["O", 0.0192, 0.9166, 0.8604], ["O", 0.5653, 0.2537, 0.1766], ["O", 0.015, 0.7053, 0.3788], ["O", 0.8759, 0.9612, 0.1138], ["Ba", 0.1067, 0.5511, 0.4985], ["O", 0.4835, 0.4071, 0.6222], ["Ba", 0.5548, 0.4497, 0.0781], ["Ba", 0.4332, 0.6952, 0.9145], ["O", 0.4133, 0.5905, 0.1705], ["O", 0.7121, 0.6629, 0.0711], ["O", 0.1354, 0.0639, 0.7437], ["Si", 0.7198, 0.6415, 0.9336], ["O", 0.0957, 0.4547, 0.9263], ["Si", 0.8467, 0.3407, 0.6664], ["O", 0.1581, 0.854, 0.7029], ["Ba", 0.6326, 0.4591, 0.4273], ["O", 0.9147, 0.241, 0.5985], ["O", 0.821, 0.1681, 0.0787], ["Si", 0.8532, 0.1412, 0.5273], ["O", 0.7583, 0.3981, 0.5872], ["O", 0.2591, 0.5194, 0.3079], ["O", 0.2358, 0.9414, 0.8925], ["O", 0.5501, 0.8166, 0.5823], ["Ba", 0.046, 0.0862, 0.0883], ["O", 0.644, 0.7332, 0.8739], ["Si", 0.4668, 0.9119, 0.5347], ["O", 0.4359, 0.9009, 0.4066], ["Si", 0.3581, 0.3595, 0.9113], ["Ba", 0.3643, 0.0863, 0.7571], ["O", 0.0018, 0.4969, 0.3065], ["Si", 0.3892, 0.5298, 0.288], ["O", 0.6593, 0.0207, 0.1234], ["Ba", 0.6022, 0.222, 0.5936], ["O", 0.4548, 0.5946, 0.3824], ["O", 0.1346, 0.991, 0.3871], ["Ba", 0.6606, 0.0449, 0.3361], ["O", 0.0243, 0.1574, 0.2862], ["O", 0.1625, 0.9072, 0.1001], ["Si", 0.0635, 0.1025, 0.4013], ["O", 0.7834, 0.0728, 0.6157], ["O", 0.7852, 0.2817, 0.7708], ["O", 0.0732, 0.672, 0.179], ["O", 0.9443, 0.4204, 0.7078], ["O", 0.667, 0.567, 0.2548], ["O", 0.9991, 0.6589, 0.6376], ["Ba", 0.8709, 0.3029, 0.2405], ["O", 0.2482, 0.3063, 0.9722], ["O", 0.7814, 0.1924, 0.4284], ["O", 0.8672, 0.6521, 0.2197], ["O", 0.2328, 0.7369, 0.5311], ["O", 0.6751, 0.5186, 0.9099], ["Ba", 0.1996, 0.8102, 0.3063], ["Ba", 0.2102, 0.5525, 0.0868], ["Ba", 0.3312, 0.1038, 0.4366], ["Si", 0.7795, 0.0382, 0.0645], ["O", 0.7691, 0.0221, 0.9302], ["Ba", 0.4561, 0.0713, 0.0631], ["Si", 0.4756, 0.2681, 0.2728], ["O", 0.3726, 0.8645, 0.0423], ["Ba", 0.5533, 0.7475, 0.2642], ["O", 0.9557, 0.0676, 0.4788], ["Ba", 0.1778, 0.3245, 0.2847], ["O", 0.7989, 0.464, 0.1199], ["O", 0.769, 0.8068, 0.6085], ["Ba", 0.6543, 0.2168, 0.9273], ["Si", 0.2665, 0.8008, 0.6411], ["O", 0.3241, 0.7202, 0.73], ["Ba", 0.6646, 0.923, 0.7719], ["O", 0.3395, 0.3307, 0.7806], ["O", 0.3616, 0.202, 0.2482], ["O", 0.4447, 0.4033, 0.2807], ["O", 0.3522, 0.9029, 0.6121], ["O", 0.2094, 0.736, 0.9671], ["O", 0.0747, 0.3209, 0.0995], ["Si", 0.3627, 0.3596, 0.6473], ["O", 0.0471, 0.2417, 0.8988], ["O", 0.3698, 0.4892, 0.9354], ["O", 0.5317, 0.0665, 0.8604], ["Ba", 0.8793, 0.4227, 0.9258], ["Si", 0.7656, 0.5818, 0.1686], ["Ba", 0.8069, 0.6041, 0.6806], ["O", 0.6797, 0.8416, 0.4072], ["O", 0.5111, 0.0317, 0.5691], ["Si", 0.1331, 0.9454, 0.8021], ["O", 0.6561, 0.6454, 0.5183], ["O", 0.4603, 0.2901, 0.9566], ["Si", 0.9904, 0.6258, 0.2733]]}, "structure_after_r2scan": {"lattice_angstrom": [[12.23, -0.175, -0.068], [-0.175, 11.833, 0.286], [-0.068, 0.286, 12.468]], "sites_fractional": [["O", 0.5023, 0.2442, 0.4059], ["Ba", 0.9317, 0.7929, 0.0418], ["Ba", 0.4105, 0.6113, 0.5453], ["Ba", 0.0698, 0.6478, 0.8114], ["O", 0.1286, 0.2111, 0.4602], ["O", 0.8583, 0.6318, 0.8985], ["Si", 0.6601, 0.7736, 0.519], ["Ba", 0.9063, 0.0908, 0.83], ["Ba", 0.9579, 0.8513, 0.5367], ["Si", 0.2668, 0.881, 0.999], ["O", 0.2663, 0.4377, 0.6228], ["O", 0.3403, 0.2275, 0.6302], ["Ba", 0.1218, 0.2668, 0.6734], ["Si", 0.1329, 0.3252, 0.964], ["O", 0.0022, 0.8752, 0.848], ["O", 0.5548, 0.2458, 0.2019], ["O", 0.0163, 0.7163, 0.3835], ["O", 0.8878, 0.9935, 0.0858], ["Ba", 0.0807, 0.5548, 0.5245], ["O", 0.479, 0.4082, 0.5841], ["Ba", 0.5453, 0.4333, 0.0814], ["Ba", 0.4327, 0.6867, 0.905], ["O", 0.4307, 0.6016, 0.1519], ["O", 0.7382, 0.6447, 0.0711], ["O", 0.1014, 0.0558, 0.7416], ["Si", 0.7306, 0.6203, 0.9375], ["O", 0.0974, 0.4548, 0.9349], ["Si", 0.8548, 0.3418, 0.6653], ["O", 0.1761, 0.8516, 0.7284], ["Ba", 0.6329, 0.4447, 0.4323], ["O", 0.9153, 0.2449, 0.5948], ["O", 0.7804, 0.1869, 0.0626], ["Si", 0.8502, 0.139, 0.5354], ["O", 0.764, 0.4046, 0.5925], ["O", 0.2765, 0.5614, 0.304], ["O", 0.191, 0.9629, 0.9139], ["O", 0.5385, 0.8067, 0.575], ["Ba", 0.0852, 0.0896, 0.1172], ["O", 0.6521, 0.7117, 0.8787], ["Si", 0.4575, 0.9063, 0.5277], ["O", 0.4062, 0.8871, 0.4103], ["Si", 0.3638, 0.3495, 0.8993], ["Ba", 0.3575, 0.0772, 0.792], ["O", 0.0211, 0.5072, 0.3167], ["Si", 0.4022, 0.5462, 0.2712], ["O", 0.6696, 0.0012, 0.1469], ["Ba", 0.5967, 0.2123, 0.6066], ["O", 0.4889, 0.5959, 0.3554], ["O", 0.1213, 0.0088, 0.3711], ["Ba", 0.6319, 0.0513, 0.3514], ["O", 0.0094, 0.1847, 0.2856], ["O", 0.2471, 0.931, 0.1167], ["Si", 0.0529, 0.1198, 0.3959], ["O", 0.7985, 0.0579, 0.6293], ["O", 0.7963, 0.2758, 0.7686], ["O", 0.0683, 0.6925, 0.1809], ["O", 0.9551, 0.4224, 0.7054], ["O", 0.692, 0.5097, 0.2373], ["O", 0.9757, 0.6704, 0.6409], ["Ba", 0.8257, 0.2797, 0.2398], ["O", 0.2377, 0.2966, 0.8849], ["O", 0.7639, 0.188, 0.4465], ["O", 0.8662, 0.6505, 0.2352], ["O", 0.2179, 0.7453, 0.547], ["O", 0.6848, 0.4911, 0.9263], ["Ba", 0.2119, 0.8155, 0.3217], ["Ba", 0.2073, 0.5646, 0.0889], ["Ba", 0.3161, 0.1082, 0.4585], ["Si", 0.7658, 0.0464, 0.0626], ["O", 0.7322, 0.0197, 0.9374], ["Ba", 0.4441, 0.0737, 0.1023], ["Si", 0.4576, 0.2692, 0.2856], ["O", 0.3927, 0.9078, 0.9615], ["Ba", 0.612, 0.7341, 0.2431], ["O", 0.9477, 0.0761, 0.4721], ["Ba", 0.1718, 0.3534, 0.2937], ["O", 0.8636, 0.4599, 0.1214], ["O", 0.7538, 0.8065, 0.6049], ["Ba", 0.6374, 0.2276, 0.8986], ["Si", 0.27, 0.7996, 0.6526], ["O", 0.3371, 0.7097, 0.7253], ["Ba", 0.6595, 0.9192, 0.76], ["O", 0.4127, 0.3598, 0.7774], ["O", 0.3503, 0.1896, 0.2616], ["O", 0.4207, 0.4049, 0.2661], ["O", 0.3543, 0.9092, 0.6168], ["O", 0.2304, 0.7505, 0.9801], ["O", 0.1649, 0.3101, 0.0902], ["Si", 0.3724, 0.3603, 0.6484], ["O", 0.0374, 0.2329, 0.9338], ["O", 0.3697, 0.4695, 0.9544], ["O", 0.5524, 0.0974, 0.7758], ["Ba", 0.8875, 0.3973, 0.9293], ["Si", 0.7943, 0.5576, 0.1674], ["Ba", 0.783, 0.6015, 0.6852], ["O", 0.6709, 0.8422, 0.4045], ["O", 0.5199, 0.0262, 0.5327], ["Si", 0.1136, 0.9371, 0.807], ["O", 0.6499, 0.6379, 0.5146], ["O", 0.4344, 0.2531, 0.9649], ["Si", 0.9966, 0.6376, 0.2811]]}, "run_times": ["r²SCAN and HSE06 on the channel's crystal in our DFT code (8 atoms): 55 s on 16 vCPUs (Intel Xeon).", "melt, quench and vibrations of the glass with PET-MAD, 6 runs (101 atoms): 2,441 to 2,555 s each on 4 vCPUs (AMD EPYC).", "r²SCAN relaxation of the glass in our DFT code, 6 runs (101 atoms): 226 to 687 s each on 16 vCPUs (AMD EPYC, Intel Xeon).", "levels of the glass in our DFT code, once with HSE06 and twice with dielectric-dependent PBE0, 6 runs (101 atoms): 217 to 261 s each on 16 vCPUs (AMD EPYC).", "melt and quench of the insulator on the channel with PET-MAD, 10 runs (236 atoms): 516 to 1,487 s each on 16 vCPUs (AMD EPYC, Intel Xeon).", "r²SCAN relaxation of the stack in our DFT code, 10 runs (236 atoms): 444 to 977 s each on 16 vCPUs (AMD EPYC, Intel Xeon)."]}